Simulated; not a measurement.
{"subject": "Diffusion of one Ag adatom on Ti(0001) under 3% of biaxial tension", "series": ["Adatoms on Ti(0001) under 3% of biaxial tension, in which the adatom changes", "Ag adatoms on Ti(0001), under strain, in which the biaxial strain changes"], "substrate": "The cell has Ti₆₄ and one adatom, in 11.95 × 11.95 Å at 60°, and is 22.2 Å high. It was cut from the hcp crystal (a = 2.901 Å in PBEsol, and r²SCAN+rVV10's c/a of 1.580), with close-packed rows along x, and its lowest 32 atoms are held. In PBEsol the slab's moments of over 0.3 μB are of both signs. The clean slab was relaxed in each semilocal method, also from one random shake, which found nothing lower by over 0.02 eV. No other reconstruction was tried, whatever the real face does.", "method": {"PBEsol": "Plane-wave PAW in the DFT code, with a cutoff of 420 eV (the middle of a smooth one), 3 × 3 k-points centred on Γ, Gaussian smearing of 0.15 eV extrapolated to zero, and a dipole correction. Spin is collinear, with a free moment. Each site and saddle is converged to 0.03 eV/Å on DFT's own forces, and each saddle's DFT curvature along its path is negative or nearly zero, unless a doubt says otherwise. Forces had an SCF tolerance of 1e-6 eV an atom, which is looser than the default. Each energy had the default, and the program's search for lower electronic states. In a magnetic slab that search keeps the order of the slab's moments.", "r²SCAN+rVV10": "Converged in the same way at its own lattice constant (+0.9%), with a cutoff of 450 eV. Its points began at PBEsol's, and it had no search of its own for other sites or paths.", "RPBE": "Converged in the same way at its own lattice constant (+2.3%), with a cutoff of 420 eV. PBEsol's points didn't give its barriers, so it had a search of its own, from those paths.", "search": "The learned potential PET-MAD-S v1.6.0, corrected to this case's 10 PBEsol points, proposed the structures. From 6 unlike places it found 2 sites and traced 2 paths between sites, and 5 exchanges with one surface atom, of which DFT followed the lowest if it came within about 0.6 eV of the hops. Every energy here is DFT's, but which sites a saddle joins, and the stability of each point in other directions, rest on that corrected potential. An exchange that DFT didn't follow can still end far below the adatom's lowest site.", "left_out": "The energies have no zero-point or thermal part, and no spin–orbit coupling. The cell is neutral, and the surface has no defects but those named."}, "known_errors": ["No measurement on a strained, capped, alloyed or partly covered metal was compared. Against 87 measured barriers on flat faces, mostly of metals, r²SCAN+rVV10's median error is 26% (0.08 eV), more often too high than too low, which misses our mark of 20%. Between cases that share an adatom or a substrate and differ by over 0.1 eV, it has the right order in 169 of 186 pairs, with a mean error of 47% of the mean difference. The measurements have errors too, and those of different laboratories sometimes differ severalfold. On the 67 that all three have, the median errors are 25% in r²SCAN+rVV10, 26% in PBEsol and 19% in RPBE.", "Against 26 measured adsorption energies of metal atoms, nearly all on metals, r²SCAN+rVV10's median error is 26% (0.53 eV; always guessing the measured median gives 15%), and it binds too strongly in 21. That misses our mark of 10%.", "A harder search from other starts, begun on another potential, was made for 24 random cases of this sort. It changed none of 31 barriers by over 0.03 eV, and 2 more had a value in only one of the searches. Rearranged structures are only met by chance, and it met one over 0.1 eV below the usual search's lowest in 1 of those cases. In one its lowest site was 1.6 eV (20%) higher.", "In 15 random cases on flat metals, two more layers with a finer k-mesh and more vacuum changed barriers by a mean of 0.01 eV (2% of their mean size) and at most 0.03 eV, and adsorption energies by a mean of 0.04 eV (1% or less of their mean size) and at most 0.14 eV. In 1 case the larger cell gave no barrier. In one more the two cells' lowest sites were unlike structures, 2.8 eV apart.", "In 11 random cases on flat metals, a wider cell changed barriers by a mean of 0.01 eV (3% of their mean size) and at most 0.07 eV, and adsorption energies by a mean of 0.04 eV (1% of their mean size) and at most 0.11 eV. In one more the two cells' lowest sites were unlike structures, 1.1 eV apart."], "meanings": "An adsorption energy is from the clean slab and the free atom, and is negative where the atom binds. A barrier for hopping is the highest saddle on the lowest route that was found from the adatom's lowest site to a copy of it, less that site's energy. A structure counts as rearranged, and not as a site, if an atom of the slab has left its place, or if the adatom lies over 2 Å below where it would touch the slab from above (by covalent radii).", "energies_eV": {"barrier for hopping, in the easiest direction": {"PBEsol": 0.053, "r²SCAN+rVV10": 0.057, "RPBE": 0.043}, "adsorption energy": {"PBEsol": -3.242, "r²SCAN+rVV10": -2.997, "RPBE": -2.377}}, "agreement_between_methods": ["The barrier for hopping spans 0.014 eV among these 3 methods, or 27% of their mean size.", "The adsorption energy spans 0.865 eV among these 3 methods, or 30% of their mean size.", "They agree on the sign of each energy that more than one of them gives."], "rates_per_second": {"about": "At 25, 100, 250 and 400 °C, for crossing one copy of that saddle from the site that its barrier counts from, by transition-state theory with no tunnelling or recrossing. Every method takes PBEsol's prefactors, which treat the adatom alone, on a held slab, as a quantum harmonic oscillator. The prefactors haven't been checked against measurements, and an error of 0.1 eV in a barrier changes a rate 49-fold at 25 °C and 5.6-fold at 400 °C.", "hopping, in the easiest direction": {"prefactor": "1.6e12, 1.6e12, 1.6e12, 1.6e12 (from vibrations of 1.7, 1.7 and 3.6 THz at the site, and 1.8 and 3.6 THz across the saddle)", "note": "The barrier is under 3 kT from 25 °C in PBEsol, r²SCAN+rVV10 and RPBE. The motion is then no longer by separate hops, and the rate is only a scale.", "PBEsol": "2.0e11, 3.1e11, 5.0e11, 6.4e11", "r²SCAN+rVV10": "1.8e11, 2.7e11, 4.5e11, 6.0e11", "RPBE": "3.0e11, 4.2e11, 6.2e11, 7.7e11", "fastest_over_slowest": "1.7, 1.5, 1.4, 1.3"}}, "routes_in_PBEsol": {"barrier for hopping, in the easiest direction": "Routes of this height span the whole plane. On the corrected potential one of them has 1 move, of 3.0 Å, and advances by (3.0, 0.0) Å."}, "sites_and_saddles_in_PBEsol": {"lowest site": {"place": "an fcc hollow (above no atom of the second layer)", "nearest_neighbours_A": "3 Ti at 2.70", "height_over_the_clean_slab's_outermost_atom_A": 1.99, "most_displaced_atom_of_the_slab": "Ti, by 0.09 Å", "adatom's_Hirshfeld_moment_muB_along_the_top_layer's": 0.02, "change_in_the_work_function_eV": -0.09, "atoms_around_the_adatom_A": "Ag 0.00 0.00 0.00; Ti 1.53 0.89 -2.03; Ti -1.54 0.89 -2.03; Ti 0.00 -1.77 -2.03; Ti 2.95 -1.70 -1.93; Ti 0.00 3.41 -1.93; Ti -2.95 -1.70 -1.93"}, "saddle of the hop": {"energy_over_the_lowest_site_eV": 0.053, "place": "0.2 Å from an hcp hollow (above an atom of the second layer)", "nearest_neighbours_A": "1 Ti at 2.68, 1 Ti at 2.69, 1 Ti at 2.76", "height_over_the_clean_slab's_outermost_atom_A": 2.03, "most_displaced_atom_of_the_slab": "Ti, by 0.08 Å", "adatom's_Hirshfeld_moment_muB_along_the_top_layer's": 0.02, "change_in_the_work_function_eV": -0.08, "adatom's_rough_share_of_the_motion_along_the_path": 0.7, "atoms_around_the_adatom_A": "Ag 0.00 0.00 0.00; Ti -0.18 1.67 -2.10; Ti 1.36 -1.00 -2.09; Ti -1.63 -0.95 -2.02; Ti 2.80 1.61 -1.96; Ti -3.14 1.63 -1.98; Ti -0.15 -3.55 -1.98; Ti -0.17 -0.11 -4.16"}}, "in_the_other_searches": {"RPBE": {"lowest site": {"place": "an fcc hollow (above no atom of the second layer)", "nearest_neighbours_A": "3 Ti at 2.81", "size_of_the_adatom's_moment_muB": 0.11}, "saddle of the easiest hop": {"place": "a bridge", "nearest_neighbours_A": "2 Ti at 2.74, 1 Ti at 3.17", "size_of_the_adatom's_moment_muB": 0.11}}}, "clean_surface": {"work_function_eV": {"PBEsol": 4.32, "r²SCAN+rVV10": 3.99, "RPBE": 3.9}, "top_layer's_d_band_centre_from_the_Fermi_level_eV": {"PBEsol": {"Ti": 1.0}}, "largest_Hirshfeld_moment_of_an_atom_muB": {"PBEsol": 0.96, "r²SCAN+rVV10": 1.79, "RPBE": 1.29}}, "free_atom": {"moment_muB": {"PBEsol": 1.0, "r²SCAN+rVV10": 1.0, "RPBE": 1.0}}, "run_times": ["r²SCAN+rVV10 relaxation of a bulk metal in the DFT code (2 atoms): 12 s on 8 vCPUs (AMD EPYC).", "r²SCAN+rVV10 relaxation of a clean slab (64 atoms): 1,279 s on 16 vCPUs (AMD EPYC).", "PBEsol relaxation of a bulk metal in the DFT code (2 atoms): 9 s on 8 vCPUs (AMD EPYC).", "PBEsol relaxation of a clean slab, 2 runs (64 atoms): 198 to 761 s each on 16 vCPUs (Intel Xeon).", "search for sites and paths on the learned potential PET-MAD-S v1.6.0 (65 atoms): 226 s on 8 vCPUs (Intel Xeon).", "PBEsol single points that steer the search in the DFT code, 3 runs (65 atoms): 13 to 17 s each on one H100.", "search for sites and paths on the learned potential PET-MAD-S v1.6.0, corrected to the DFT points so far, 5 runs (65 atoms): 91 to 500 s each on 8 vCPUs (AMD EPYC).", "PBEsol points that settle a minimum, and its search for lower states, in the DFT code (65 atoms): 36 s on one H100.", "PBEsol points that settle a saddle, and its search for lower states, in the DFT code (65 atoms): 50 s on one H100.", "PBEsol single point of a clean slab, with the search for lower states, in the DFT code (64 atoms): 984 s on 16 vCPUs (AMD EPYC 9755).", "PBEsol states of a free atom in the DFT code (1 atoms): 9 s on 8 vCPUs (AMD EPYC).", "PBEsol single points for the adatom's vibrations in the DFT code, 2 runs (65 atoms): 26 to 28 s each on one H100.", "r²SCAN+rVV10 single point of a clean slab, with the search for lower states, in the DFT code (64 atoms): 463 s on 16 vCPUs (AMD EPYC).", "r²SCAN+rVV10 states of a free atom in the DFT code (1 atoms): 28 s on 8 vCPUs (AMD EPYC).", "r²SCAN+rVV10 points that settle a minimum, and its search for lower states, in the DFT code (65 atoms): 54 s on one H100.", "r²SCAN+rVV10 points that settle a saddle, and its search for lower states, in the DFT code (65 atoms): 67 s on one H100.", "RPBE relaxation of a bulk metal in the DFT code (2 atoms): 9 s on 8 vCPUs (AMD EPYC).", "RPBE relaxation of a clean slab, 2 runs (64 atoms): 195 to 349 s each on 16 vCPUs (AMD EPYC, AMD EPYC 9755).", "RPBE single point of a clean slab, with the search for lower states, in the DFT code (64 atoms): 366 s on 16 vCPUs (AMD EPYC).", "RPBE states of a free atom in the DFT code (1 atoms): 10 s on 8 vCPUs (AMD EPYC).", "RPBE points that settle a minimum, and its search for lower states, in the DFT code, 2 runs (65 atoms): 37 to 40 s each on one H100.", "RPBE points that settle a saddle, and its search for lower states, in the DFT code (65 atoms): 72 s on one H100.", "RPBE single points that steer the search in the DFT code (65 atoms): 17 s on one H100."]}